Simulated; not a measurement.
{"formula": "Ti2NbFe", "space_group": "P4/mmm", "property": "electric field gradients and quadrupole couplings", "method": {"name": "r²SCAN", "program": "dft", "known_error": "In our tests on 74 crystals, none a known magnet or with a U, 83 quadrupole couplings lay typically 10% from the measured ones, but small ones can be far off, and in four salts with nearly degenerate d orbitals Fe's Mössbauer splittings were mostly 1.6 to 3 times too large."}, "notes": ["The gradients are for atoms at rest. Vzz is the tensor's principal value of largest size. A coupling is the size of eQVzz/h, for the isotope's tabulated quadrupole moment Q (Stone, IAEA, INDC(NDS)-0833, 2021).", "The gradients are those of the magnetic state, whose order, uneven filling of the orbitals or slight distortion can give a site a gradient or an asymmetry that the structure's symmetry forbids. Where it makes a site's atoms differ, the largest is given. An NQR line leaves out the hyperfine field of that order, which would split it.", "The remaining notes are on the crystal's structure and ground state.", "r²SCAN puts the magnetic metals Cr, Fe and Co too low in energy beside many of their compounds, so one that has been made can seem unstable, most of all where that element is among its competing phases.", "r²SCAN can give a metal moments that are too large, or that the real one lacks, and can choose the wrong order."], "caution": "Some of these results are doubtful; see the notes after them.", "structure": {"cell": {"a": 2.996, "c": 6.853}, "sites": [["Ti", "2g", 0, 0, 0.2894], ["Nb", "1c", 0.5, 0.5, 0], ["Fe", "1d", 0.5, 0.5, 0.5]], "relaxed_in": "r²SCAN", "starting_structure": "a calculated one from the Alexandria database"}, "values": {"sites": {"Ti": {"Vzz_1e21_V_per_m2": 0.68, "asymmetry": 0.0, "isotope": "49Ti", "quadrupole_coupling_size_MHz": 4.08, "highest_NQR_line_MHz": 0.874}, "Nb": {"Vzz_1e21_V_per_m2": -1.27, "asymmetry": 0.0, "Vzz_axis": "along c", "isotope": "93Nb", "quadrupole_coupling_size_MHz": 9.85, "highest_NQR_line_MHz": 1.64}, "Fe": {"Vzz_1e21_V_per_m2": -0.16, "asymmetry": 0.0}}}, "ground_state": {"method": "r²SCAN", "program": "dft", "energy_above_hull_meV_per_atom": 48, "magnetic_order": "ferrimagnetic"}, "notes_on_the_results": {"notes": ["By Löwdin's projections, Nb's d orbitals hold 4.57 electrons, and dxy + dx²−y² − (dxz + dyz)/2 − dz² is −0.06, with z along the axis of Vzz. These counts move charge from anions to cations, so they compare only between sites with like neighbours, and to about 0.03 electron. A positive imbalance makes Vzz more positive, but uneven p orbitals, which aren't counted, often outweigh it.", "At Ti and Fe, a coarser mesh of k-points may change the gradient by up to a quarter, or by 0.04 × 10²¹ V/m² where it is small."]}, "run_times": {"this_property": ["r²SCAN single point with electric field gradients, 2 runs (4 atoms, spin-polarised): 42 s (6,272 k-points) and 78 s (15,884 k-points) on 16 vCPUs (AMD EPYC).", "r²SCAN single point (4 atoms, 3,456 k-points, spin-polarised): 79 s on 4 vCPUs (AMD EPYC).", "Together these used 37 vCPU-minutes."]}}